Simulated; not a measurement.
{"formula": "NaMn3Cl8", "space_group": "C2/m", "property": "band gap", "method": {"name": "HSE06, without phonons or spin–orbit coupling", "program": "dft", "known_error": "In our tests on 44 magnetic insulators of 3d metals, HSE06 missed the measured gap, mostly an edge of absorption, by 0.7 eV on average, and was usually too wide."}, "notes": ["The least direct gap is taken within one spin.", "HSE06's band edges were sought on its k-mesh, at points where the ground state's bands lie at or near their edges, and where its own levels pointed to a narrower gap. So a place that symmetry doesn't fix is usually taken from those bands, and is only rough.", "HSE06 can hold up moments and open a false gap in a compound that is really a metal, as many with one d electron or a mixed valence are.", "Coordinates of k are in the reciprocal axes of the conventional cell.", "The remaining notes are on the crystal's structure and ground state.", "r²SCAN+U+rVV10 can choose the wrong magnetic order, or give one to a crystal that really has none."], "caution": "The crystal's structure or ground state is in some doubt; see the notes after the results.", "values": {"band_gap_eV": 0.85, "gap_type": "indirect", "valence_top_at": "Γ", "conduction_bottom_at": "near k = (1, 0.46, −0.5)", "least_direct_gap_eV": 1.03, "least_direct_gap_at": "zone-boundary point k = (1, 0, −0.5)", "sizes_of_the_largest_moments_within_atomic_spheres_μB": {"Mn": 4.47}}, "structure": {"cell": {"a": 12.965, "b": 7.423, "c": 7.091, "beta": 125.74}, "sites": [["Na", "2a", 0, 0, 0], ["Mn", "2b", 0, 0.5, 0], ["Mn", "4e", 0.25, 0.25, 0], ["Cl", "4i", 0.2515, 0, 0.2338], ["Cl", "4i", 0.2468, 0, 0.7475], ["Cl", "8j", 0.0034, 0.2819, 0.7667]], "relaxed_in": "r²SCAN+U+rVV10 (U = 1.7 eV on Mn)", "starting_structure": "a calculated one from the Alexandria database"}, "ground_state": {"method": "r²SCAN+U+rVV10", "program": "dft", "energy_above_hull_meV_per_atom": 20, "band_gap_eV": 0.0, "magnetic_order": "ferromagnetic", "kind_of_order_is_decided_in_this_method": false}, "notes_on_the_results": {"notes": ["Both edges belong to the majority spin.", "The structure was relaxed as a metal's, since r²SCAN+U+rVV10 leaves it no gap.", "The remaining notes are on the crystal's structure and ground state.", "The magnetic order is undecided, since the lowest states are too close to rank with confidence.", "The crystal comes out as a metal with its U, which suits insulators: a U favours moments, and an order of charges or orbitals that would open a gap can be missed."]}, "run_times": {"this_property": ["HSE06 single point with band energies, 3 runs (12 atoms, 60 k-points, bands at 5 k-points, spin-polarised): 32 to 74 s each on 16 vCPUs, summing to 2.8 min.", "PBEsol+U single point, 2 runs (12 atoms, 2×2×2 k-mesh, spin-polarised): 7 s each on 4 vCPUs (AMD EPYC).", "PBEsol+U search for the lowest filling of the orbitals (12 atoms, 2×2×2 k-mesh, spin-polarised, light settings): 19 s on 4 vCPUs (AMD EPYC).", "Together these used 46 vCPU-minutes."]}}